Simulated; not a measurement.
{"formula": "GeTe", "space_group": "R3m", "property": "a first look at the mean thermal expansion and, from orthorhombic up, each axis's", "method": {"name": "quasi-harmonic phonons in a learned potential, starting from the crystal as relaxed in r²SCAN+rVV10", "program": "the learned potential PET-OMAD", "settings": {"potential": "PET-OMAD"}, "run_in": "PET-OMAD", "by_quantity": ["bulk modulus: PET-OMAD, Reuss's bound at 300 K, on a structure that the potential relaxed and DFT didn't", "Grüneisen parameter: PET-OMAD, quasi-harmonic to first order, on a structure that the potential relaxed and DFT didn't, at 300 K", "heat capacity: PET-OMAD, quasi-harmonic to first order, at constant pressure, on a structure that the potential relaxed and DFT didn't, at 300 K", "linear thermal expansion: PET-OMAD, quasi-harmonic to first order, on a structure that the potential relaxed and DFT didn't, at 300 K; a mean over directions"], "in_general": "The potential, not DFT, relaxes the crystal, whose phonons are calculated with it pulled and pushed. Grüneisen's relation gives the expansion, at the volume of 0 K. A potential's phonons can change erratically with strain. Which axis expands most is often wrong. The potential gives the forces and stresses. Our own scripts relax the crystal and take its compliance and force constants by finite differences, phonopy interpolates those, and the scripts sum over the modes.", "caveats": ["In our test PET-OMAD ranked the axes rightly for only 11 of 22 crystals. It leaves out electrons, spins, defects, melting and other changes of phase, and any anharmonicity beyond the modes' shift with strain.", "This first-order formula was chosen here over the full quasi-harmonic one because it matched measured expansions better, and this crystal may have been among those compared."]}, "caution": "Some of these results are doubtful; see the notes after them.", "values": {"mean_linear_thermal_expansion_at_300_K_by_a_learned_potential_in_10⁻⁶/K": 9.6, "mean_linear_thermal_expansion_from_300_to_1000_K_by_a_learned_potential_in_10⁻⁶/K": null, "mean_Grüneisen_parameter_at_300_K_by_a_learned_potential": 0.71, "thermal_pressure_coefficient_at_300_K_by_a_learned_potential_in_MPa/K": 1.11, "Reuss_bulk_modulus_at_300_K_by_a_learned_potential_in_GPa": "37.2 (and 38.5 at 0 K without vibrations)", "heat_capacity_at_constant_pressure_at_300_K_by_a_learned_potential_in_J/(K·mol_of_atoms)": 24.5, "thermal_expansion_along_a_at_300_K_by_a_learned_potential_in_10⁻⁶/K": 22.8, "thermal_expansion_along_b_at_300_K_by_a_learned_potential_in_10⁻⁶/K": 22.8, "thermal_expansion_along_c_at_300_K_by_a_learned_potential_in_10⁻⁶/K": -16.6}, "structure": {"cell": {"a": 4.172, "c": 10.81}, "sites": [["Ge", "3a", 0, 0, 0], ["Te", "3a", 0, 0, 0.4677]], "relaxed_in": "r²SCAN+rVV10", "starting_structure": "a calculated one from the Materials Project"}, "notes_on_the_results": {"notes": ["Thermal expansion, quasi-harmonic to first order, in the learned potential PET-OMAD, which learned PBEsol. The potential itself relaxed the crystal, to 26.10 Å³ per atom, and every value here is for that structure, which DFT didn't relax. The phonons are on a dense mesh, with the crystal pulled and pushed a little. The axes are those of its cell in R3m, with a = 4.15 and c = 10.49 Å. The values along them are very unsure: the length of our pulls alone can part two equivalent directions by 10 × 10⁻⁶/K, as it did when hcp Zr was treated as orthorhombic. In our test PET-OMAD ranked the axes rightly for only 11 of 22 crystals. It leaves out electrons, spins, defects, melting and other changes of phase, and any anharmonicity beyond the modes' shift with strain.", "At 300 K the mean linear coefficient is 9.6 × 10⁻⁶/K: 22.8 across c and −16.6 along c. The mean coefficient is 8.4 at 100 K, 9.4 at 200 K, 9.7 at 400 K, 9.7 at 500 K and 9.8 at 700 K. By 1000 K its length along an axis has changed by over 1.7%, beyond which this first-order theory isn't trusted. At face value, and if the crystal stays solid, it gives an average of 9.8 from 300 to 1000 K, which isn't counted as a result. The modes and the stiffness are kept as at 0 K, so a real crystal's coefficient usually rises further when hot.", "At 300 K the coefficient is the mean Grüneisen parameter, 0.71, times the heat capacity, 1.55 J/(K cm³), over three times the bulk modulus, 38.3 GPa by Reuss's bound, all at the volume that zero-point motion gives at 0 K. The first two multiply to the thermal pressure coefficient, by which the pressure rises at fixed volume: 1.11 MPa/K.", "The lowest third of the modes, at 63 cm⁻¹ on average and with 62% of their kinetic energy on Te, have a Grüneisen parameter of 0.87, and add 4.0 × 10⁻⁶/K to the mean coefficient. For the middle third (101 cm⁻¹, 56% on Te) those are 0.87 and 3.9, and for the highest (143 cm⁻¹, 68% on Ge) 0.39 and 1.7.", "If the cell were held, the thermal pressure would grow by 2.00 across c and 0.50 along c, in MPa/K. The compliances that turn that into strain, at the volume of 0 K, are S₁₁ + S₁₂ = 13.4, S₁₃ = −8.13 and S₃₃ = 31.8 per TPa.", "Zero-point motion changes the static crystal's volume by +0.19%, and warming to 300 K by a further +0.71%. That takes the bulk modulus from the static crystal's 38.5 GPa to 37.2. The heat capacity at 300 K is 24.4 J/(K·mol of atoms) at constant volume, and 24.5 at constant pressure."], "on_the_method": {"caveats": ["The phonons are on a dense mesh, with the crystal pulled and pushed a little. The axes are those of its cell in R3m, with a = 4.15 and c = 10.49 Å. The values along them are very unsure: the length of our pulls alone can part two equivalent directions by 10 × 10⁻⁶/K, as it did when hcp Zr was treated as orthorhombic."]}}, "run_times": {"this_calculation": ["The learned potential PET-OMAD, relaxation (2 atoms): 9 s on 4 vCPUs (Intel Xeon).", "The learned potential PET-OMAD, relaxation, and quasi-harmonic phonons in supercells (2-atom unit cell): 37 s on 4 vCPUs (Intel Xeon).", "Together these used 3.1 vCPU-minutes."]}}